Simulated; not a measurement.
{"title": "A matched pair for the selective deposition of HfO₂: Hf(NMe₂)₄, with PhCOOH as the inhibitor, on W(110) and on Si₃N₄", "precursor": "Hf(NMe₂)₄ [tetrakis(dimethylamido)hafnium]", "inhibitor": "PhCOOH [benzoic acid]", "series": ["Selective deposition: Hf(NMe₂)₄ [tetrakis(dimethylamido)hafnium], after each inhibitor, on two surfaces. The first is bare W(110), and the second is amorphous Si₃N₄ with 4.3 NH₂ and 4.3 NH per nm²"], "method": "Plane-wave PAW DFT, on periodic slabs. Learned potentials quenched any glass and proposed the poses and paths, and r²SCAN+rVV10 refined the lowest, so it gives the structures, bond lengths and charges. The other functionals' energies are single points on those structures, with hybrids only where the slab has a gap. A lower pose or path may exist, and only a few sorts of first reaction were searched. On a layer those were up to three sorts at what is left of the surface, and one attack on the inhibitor.", "known_errors": "Such calculations failed our test of whether they predict a measured selectivity. A kinetic rule, which we fixed beforehand, turned their energies into a call of growth on one surface, on the other, or with no selectivity. It was right for 22 of 50 published cases (44%), where always saying “no selectivity” is right for 25. Of the 25 selective cases it got 6 and had 3 backwards, and it called 9 of the other 25 selective. Where all the functionals agreed it was right for 19 of 38. On 24 further cases it got 11, as does that same guess. This tests the slabs, the energies and that rule together, and says nothing of any one energy's accuracy. The simpler comparisons of rates that are given here weren't tested themselves, and neither they nor the methods' agreement should be read as a forecast of whether or where a film grows. Each surface is one small, ideal patch, which is taken to stay as it is. A rate is that of the most reactive site that was found, however scarce, so a face with few such sites can seem as reactive as one with many. Steps, grain boundaries, dirt, later reactions, the precursor's decomposition in the gas and the growth of nuclei are left out, so a ratio of first steps' rates isn't a film's selectivity. This method's transition states missed our check against measurements: r²SCAN+rVV10 put 18 of 19, mostly of small molecules on silicon and metals, lower against the gas than experiments do, and was off by 0.38 eV on average (76% of their mean size, or 3.7 decades in a rate at 250 °C), and rev-vdW-DF2 by 0.30 eV (59%). A second check judged r²SCAN+rVV10's mean errors by pass marks that we fixed beforehand. Its measurements are mostly of small molecules, and its desorptions mostly of weakly bound ones, near 200 K. The 55 free-energy barriers to desorption from metals were 22% off, mostly too high, which passes, but is no better than guessing one value for all (rev-vdW-DF2 was 30% off, mostly too low, and misses). Without Au and Ag r²SCAN+rVV10's error is 32%, which would miss. The 31 on bare oxides and graphite were 18% off, which passes (rev-vdW-DF2 was 29% off, and misses). The 20 prefactors of desorption were 1.5 decades off, mostly too high, which only just passes, but is no better than guessing one value for all. The 16 free-energy barriers to a first reaction on metals were 26% off, mostly too low, which misses (rev-vdW-DF2 was 26% off, mostly too low, and misses). The 14 free-energy barriers to a layer's decomposition on metals were 51% off, mostly too high, which misses, and is no better than guessing one value for all (rev-vdW-DF2 was 50% off, and misses). The worst was four times too high, in a perfect layer that left its fragments no free site, and 3 more layers gave no value. The 10 chances that a precursor reacts at a collision were 4.2 decades off, too high in 8, which misses, and is no better than guessing one value for all (rev-vdW-DF2 was 4.0 decades off, too high in 8, and misses). About half of those references are our estimates from the dose that saturates a face, whereas the calculation is for its best site. The 12 chances that H₂ or CH₄ reacts at a collision with a metal were 1.6 decades off, too high in 12, which passes (rev-vdW-DF2 was 1.0 decades off, too high in 10, and passes). The 43 full layers' densities were 27% off, which misses. On metals the outcome was right for 42 of 43 molecules that react on heating, and 18 of 27 that leave whole, which misses. Another 5 of its slowest cases hadn't ended. No rate was checked for a precursor of Mo, Ru or Hf, on a native oxide, or for any precursor on a layer. The Si₃N₄ slab isn't in its lowest form. The values here count from the slab as it was prepared, unless they say otherwise.", "definitions": "Energies are electronic ones, in eV, with no zero-point term. A binding energy, a top and a reaction energy count from the surface and the molecule apart, and are negative where they lie lower. A reaction's top is its highest saddle, or what stands in for one, and its products may lie higher still. Its barrier is that top above the whole molecule's bound state, as it's given. No barrier was searched between that state and the gas or a path's start, so the desorption barrier is taken as the binding's size. A reaction's values are those of the site where its path was followed, and its product may lie lower at another. A table of the fastest reaction's rates takes each method's own fastest at each temperature. But on a layer each reaction's way in from the gas was followed too, and gives the top where it's the harder step. A layer's loss counts from the intact layer, with any co-reactant apart. It's that of one of the better-held molecules, so a weaker one may go sooner, and the last ones later. A method that has no value for it is given r²SCAN+rVV10's in the fates. Those and the uptakes are a freshly dosed layer's, before any co-reactant. A star marks what is bound to the surface, and ·H a molecule or ligand that has taken up a hydrogen.", "rates": {"about": "Rates are by transition-state theory, from each named method's energies on r²SCAN+rVV10's structures, with a value for each temperature. The spread is the range of the methods' logarithms. rev-vdW-DF2 and optB88-vdW are close kin, so their agreement shows little. Gases are ideal, with their translation, rigid rotation, symmetry number and spin. Calculated vibrations are r²SCAN+rVV10's harmonic ones, of the whole molecule and of the surface's light atoms that it engages. A small imaginary one counts as real, and any under 50 cm⁻¹ is raised to that. Estimated vibrations come from a rule of ours, which turns a gas's rigid motions into soft vibrations and is fitted to calculated ones, so their prefactors are only typical ones. On 919 calculated states, most of them outside that fit, it misses the free energy's thermal part by 12% on average (about 13-fold in a rate at 280 °C), and by far more with bulky ligands, so it's shifted to match a like calculated state where there is one. For a bulky precursor that is bonded or reacting on an insulator's layer, that shift instead comes from fits of ours to how tightly its structure is held, made on about 4,000 calculated states. With each face left out in turn, they miss those states' thermal part by 5% on average (about threefold in a rate at 250 °C). They're less sure in the most crowded states, and at a top that is no saddle. On a conductor's layer the same fits are used, and are less sure, since they were made on insulators. They're corrected there by half of their mean miss on the clean face, for that precursor or else for others. Every site is taken to cover 0.2 nm², to match the calculated one, to ignore its neighbours and to trap each molecule that strikes it while it's empty. Desorption follows from that by detailed balance. “At once” marks a constant over kT/h, about 10¹³ s⁻¹, where this theory fails and no spread is given. A reaction's rate is how fast an unreacted site is converted for good, if that were its only reaction. A product can fall back until its by-product leaves, or until a further step uses it up, which is assumed to take a second. Only the time that a site spends unreacted is counted, so a rate can exceed that step's. A reaction with no barrier, whose product lies below the bound molecule, is taken straight from the gas, with no wait as that molecule, so its rate is an upper limit. A layer's group that leaves as a molecule counts as lost only once it's in the gas. An H atom that splits off an arriving molecule on a metal is assumed not to return. The rate includes the wait for a molecule, so it can't exceed the collisions, and methods that all reach that limit may still differ on the barrier. Tunnelling, other conformers and a weakly bound molecule's free gliding are left out, so the spread isn't the whole error. These are single steps on an ideal face, and not rates of growth.", "celsius": [150, 250, 350], "pressures_Pa": {"precursor": 10, "inhibitor": 100}}, "surfaces": {"W(110)": {"is": "bare W(110)", "work_function_eV": {"r²SCAN+rVV10": 4.99}}, "Si₃N₄": {"is": "amorphous Si₃N₄ with 4.3 NH₂ and 4.3 NH per nm²", "note": "This is one patch of 1.2 nm² of one glass, whose sites differ from each other and from other patches'. Its top has tetrahedra that share an edge, which may be unusually reactive.", "slab's_band_edges_from_the_vacuum_eV": {"r²SCAN+rVV10": {"highest_filled": -4.53, "lowest_empty": -0.76}, "HSE06-D3(BJ)": {"highest_filled": -5.15, "lowest_empty": -0.75}}}}, "precursor_on_the_clean_surfaces": {"W(110)": {"cell": "1.13 nm², 64 atoms before the gas, 3×3 k-points and 510 eV", "whole_molecule": {"held_by": "3 bonds between its Hf and the face's W and 3 bonds between its N and the face's W", "shortest_distances_Å": {"its Hf to the face's W": 2.97, "its N to the face's W": 2.3}, "its_most_stretched_bond": "Hf–N, by 7%", "bader_charge_of_the_bound_molecule_e": -0.37, "binding_energy_eV": {"r²SCAN+rVV10": -4.02, "rev-vdW-DF2": -3.41, "optB88-vdW": -3.36, "spread": "0.66 eV (16%)"}, "vibrations": "calculated", "desorption": {"log10_prefactor_per_second_at_250_C": 23.8, "log10_rate_constant_per_second": {"r²SCAN+rVV10": [-23.7, -14.6, -8.5], "rev-vdW-DF2": [-16.6, -8.8, -3.6], "optB88-vdW": [-15.9, -8.3, -3.2], "spread": [7.8, 6.3, 5.3]}}}, "fastest_reaction_by_r²SCAN+rVV10_at_250_C": {"equation": "Hf(NMe₂)₄ → C₈H₂₃HfN₄* + H*, by C–H scission", "sort": "scission of one of its C–H bonds", "lengths_at_its_top_Å": {"C–H, parting": 1.48}, "bader_charge_of_the_gas's_atoms_at_its_end_e": -1.24, "reaction_energy_eV": {"r²SCAN+rVV10": -4.89, "rev-vdW-DF2": -4.13, "optB88-vdW": -3.96, "spread": "0.93 eV (19%)"}, "vibrations": "calculated", "log10_prefactor_per_second_at_250_C": 13.2}, "other_reactions": [{"equation": "Hf(NMe₂)₄ → Hf(NMe₂)₃* + NMe₂*", "doubts": ["Some of these results are doubtful; see the notes after them."], "r²SCAN+rVV10": {"reaction_energy_eV": -4.24}, "notes_on_the_results": {"doubts": ["At 250 °C its product mostly falls back.", "One of its bonds parts where no saddle was located, so its saddle is that of another stage."]}}]}, "Si₃N₄": {"cell": "1.16 nm², 105 atoms before the gas, 1×1 k-points and 510 eV", "doubts": ["Some of these results are doubtful; see the notes after them."], "whole_molecule": {"held_by": "1 bond between its N and the face's Si and 2 bonds between its Hf and the face's N", "shortest_distances_Å": {"its N to the face's Si": 1.94, "its Hf to the face's N": 2.43}, "its_most_stretched_bond": "Hf–N, by 20%", "bader_charge_of_the_bound_molecule_e": -0.08, "binding_energy_eV": {"r²SCAN+rVV10": -1.25, "rev-vdW-DF2": -0.98, "optB88-vdW": -1.29, "HSE06-D3(BJ)": -1.34, "ωB97M-V": -1.46, "spread": "0.48 eV (38%)"}, "vibrations": "calculated", "desorption": {"log10_prefactor_per_second_at_250_C": 23.6, "log10_rate_constant_per_second": {"r²SCAN+rVV10": [10.5, 13.0, "at once"], "rev-vdW-DF2": ["at once", "at once", "at once"], "optB88-vdW": [9.9, 12.6, "at once"], "HSE06-D3(BJ)": [9.3, 12.1, "at once"], "ωB97M-V": [7.9, 10.9, 13.0]}}}, "fastest_reaction_by_r²SCAN+rVV10_at_250_C": {"equation": "N–H* + Hf(NMe₂)₄ → N–Hf(NMe₂)₃* + HNMe₂", "doubts": ["Some of these results are doubtful; see the notes after them."], "sort": "exchange of its NMe₂ with the face's N–H", "lengths_at_its_top_Å": {"N–H, parting": 1.32, "H–N, forming": 1.27, "Hf–N, forming": 2.56}, "reaction_energy_with_the_by_product_in_the_gas_eV": {"r²SCAN+rVV10": -0.33, "rev-vdW-DF2": -0.21, "optB88-vdW": -0.4, "HSE06-D3(BJ)": -0.52, "ωB97M-V": -0.39, "spread": "0.31 eV (94%)"}, "the_same_with_the_product_settled_to_a_lower_form_which_the_rates_do_not_use_eV": {"r²SCAN+rVV10": -1.11, "rev-vdW-DF2": -0.92, "optB88-vdW": -1.14, "HSE06-D3(BJ)": -1.28, "ωB97M-V": -1.27, "spread": "0.36 eV (32%)"}, "desorption_barrier_of_the_by_product_eV": {"r²SCAN+rVV10": 0.65, "rev-vdW-DF2": 0.51, "optB88-vdW": 0.64, "HSE06-D3(BJ)": 0.53, "ωB97M-V": 0.73, "spread": "0.22 eV (34%)"}, "vibrations": "calculated", "log10_prefactor_per_second_at_250_C": 13.1, "notes_on_the_results": {"doubts": ["A neighbouring proton served, and at the path's end its group hasn't got the reacting group's own in return.", "On its path the molecule comes near its periodic image, so the values include that contact."]}}, "other_reactions": [{"equation": "Hf(NMe₂)₄ → HfC₈H₂₄N₄*, with new covalent bonds, with further changes of bonds", "doubts": ["Some of these results are doubtful; see the notes after them."], "r²SCAN+rVV10": {"reaction_energy_eV": -2.14}, "notes_on_the_results": {"doubts": ["Bonds other than its own changed too, and the energies include that.", "Its reaction energy is that of a lower form of the product, to which no way was calculated."]}}], "notes_on_the_results": {"doubts": ["The bound molecule has a bond far longer than in the gas (Hf–N, by 20%), so it's only loosely called whole."]}}}, "inhibitor_on_the_clean_surfaces": {"W(110)": {"cell": "1.13 nm², 64 atoms before the gas, 3×3 k-points and 540 eV", "whole_molecule": {"held_by": "2 bonds between its O and the face's W and 12 bonds between its C and the face's W", "shortest_distances_Å": {"its O to the face's W": 2.05, "its C to the face's W": 2.19}, "its_most_stretched_bond": "O–C, by 10%", "bader_charge_of_the_bound_molecule_e": -1.86, "binding_energy_eV": {"r²SCAN+rVV10": -4.4, "rev-vdW-DF2": -3.76, "optB88-vdW": -3.42, "spread": "0.98 eV (22%)"}, "vibrations": "calculated", "desorption": {"log10_prefactor_per_second_at_250_C": 20.3, "log10_rate_constant_per_second": {"r²SCAN+rVV10": [-33.0, -22.8, -15.9], "rev-vdW-DF2": [-25.4, -16.7, -10.8], "optB88-vdW": [-21.3, -13.3, -8.0], "spread": [11.7, 9.5, 7.9]}}}, "fastest_reaction_by_r²SCAN+rVV10_at_250_C": {"equation": "PhCOOH → C₇H₅O₂* + H*, by O–H scission", "doubts": ["Some of these results are doubtful; see the notes after them."], "sort": "scission of its O–H bond", "lengths_at_its_top_Å": {"O–H, parting": 1.25}, "bader_charge_of_the_gas's_atoms_at_its_end_e": -2.74, "vibrations": "calculated", "log10_prefactor_per_second_at_250_C": 13.1, "notes_on_the_results": {"doubts": ["Its reaction energy is that of a lower form of the product, to which no way was calculated."]}}, "other_reactions": [{"equation": "PhCOOH → C₇H₅O₂* + H*, by C–H scission"}]}, "Si₃N₄": {"cell": "1.16 nm², 105 atoms before the gas, 1×1 k-points and 540 eV", "whole_molecule": {"held_by": "1 hydrogen bond between its H and the face's N and 2 hydrogen bonds between its O and the face's H", "shortest_distances_Å": {"its H to the face's N": 1.52, "its O to the face's H": 1.91}, "its_most_stretched_bond": "O–H, by 11%", "bader_charge_of_the_bound_molecule_e": -0.1, "binding_energy_eV": {"r²SCAN+rVV10": -1.18, "rev-vdW-DF2": -1.09, "optB88-vdW": -1.27, "HSE06-D3(BJ)": -1.24, "ωB97M-V": -1.13, "spread": "0.18 eV (15%)"}, "vibrations": "calculated", "desorption": {"log10_prefactor_per_second_at_250_C": 18.3, "log10_rate_constant_per_second": {"r²SCAN+rVV10": [4.8, 7.4, 9.1], "rev-vdW-DF2": [5.8, 8.2, 9.8], "optB88-vdW": [3.7, 6.5, 8.4], "HSE06-D3(BJ)": [4.1, 6.8, 8.7], "ωB97M-V": [5.3, 7.8, 9.5], "spread": [2.1, 1.7, 1.4]}}}, "fastest_reaction_by_r²SCAN+rVV10_at_250_C": {"equation": "NH₂* + PhCOOH → C₇H₅O₂* + NH₃", "sort": "condensation of its O–H with the face's N–H group", "lengths_at_its_top_Å": {"O–H, parting": 2.55, "H–N, forming": 1.01, "Si–O, forming": 1.71}, "desorption_barrier_of_the_by_product_eV": {"r²SCAN+rVV10": 0.59, "rev-vdW-DF2": 0.54, "optB88-vdW": 0.57, "HSE06-D3(BJ)": 0.58, "ωB97M-V": 0.54, "spread": "0.05 eV (8%)"}, "vibrations": "calculated", "log10_prefactor_per_second_at_250_C": 12.8}, "other_reactions": [{"equation": "PhCOOH → C₇H₅O₂* + H*", "notes_on_the_results": {"doubts": ["No barrier was found.", "At 250 °C its product mostly falls back."]}}, {"equation": "PhCOOH → C₇H₅O₂* + H*, by O–H scission, opening one of the face's Si–N bonds", "doubts": ["Some of these results are doubtful; see the notes after them."], "notes_on_the_results": {"doubts": ["At 250 °C its product mostly falls back.", "One of its bonds parts where no saddle was located, so its saddle is that of another stage."]}}]}}, "inhibitor_layers": {"W(110)": {"form": "a layer of C₇H₅O₂ from PhCOOH, held by O–W and C–W bonds (PhCOOH → C₇H₅O₂* + ½ H₂)", "molecules_in_the_cell": 3, "molecules_per_nm2": 2.0, "height_Å": 2.9, "bonds_to_the_face": {"O–W": {"for_each_molecule": 2.0, "mean_Å": 2.04}, "C–W": {"for_each_molecule": 11.7, "mean_Å": 2.44}}, "share_of_the_face_hidden_from_above": 0.88, "widest_opening_from_above_Å": 1.3, "widest_opening_with_one_missing_Å": 6.6, "energy_of_adding_the_first_eV": {"r²SCAN+rVV10": -4.4, "rev-vdW-DF2": -3.9, "optB88-vdW": -3.66, "spread": "0.74 eV (17%)"}}, "Si₃N₄": {"form": "a layer of C₇H₅O₂ from PhCOOH, held by O–Si bonds, in place of some of the face's NH₂ (PhCOOH + NH₂* → C₇H₅O₂* + NH₃)", "molecules_in_the_cell": 5, "molecules_per_nm2": 4.3, "height_Å": 5.5, "bonds_to_the_face": {"O–Si": {"for_each_molecule": 1.0, "mean_Å": 1.67}}, "hydrogen_bonds": {"the face's N–H to its O": {"for_each_molecule": 0.4, "mean_Å": 2.0}}, "share_of_the_face_hidden_from_above": 0.97, "widest_opening_from_above_Å": 0.7, "widest_opening_with_one_missing_Å": 2.5, "face's_protons_left_in_the_cell": {"N–H": 5}, "energy_of_adding_the_first_eV": {"r²SCAN+rVV10": -0.93, "rev-vdW-DF2": -0.85, "optB88-vdW": -1.02, "HSE06-D3(BJ)": -0.96, "ωB97M-V": -1.01, "spread": "0.17 eV (18%)"}, "loss_by_heat": {"equation": "C₇H₅O₂* + H* → PhCOOH", "doubts": ["Some of these results are doubtful; see the notes after them."], "note": "In r²SCAN+rVV10 its top is crossed far faster than this, and the rate is set by the escape of what leaves.", "reaction_energy_with_the_by_product_adsorbed_eV": {"r²SCAN+rVV10": 2.47, "rev-vdW-DF2": 2.2, "optB88-vdW": 2.27, "HSE06-D3(BJ)": 2.46, "ωB97M-V": 2.61, "spread": "0.41 eV (17%)"}, "reaction_energy_with_the_by_product_in_the_gas_eV": {"r²SCAN+rVV10": 3.58, "rev-vdW-DF2": 3.15, "optB88-vdW": 3.58, "HSE06-D3(BJ)": 3.49, "ωB97M-V": 3.85, "spread": "0.70 eV (20%)"}, "vibrations": "calculated", "log10_rate_per_molecule_per_second": {"r²SCAN+rVV10": [-22.4, -14.4, -9.1], "rev-vdW-DF2": [-17.3, -10.3, -5.6], "optB88-vdW": [-22.5, -14.5, -9.1], "HSE06-D3(BJ)": [-21.4, -13.6, -8.4], "ωB97M-V": [-25.6, -17.1, -11.3], "spread": [8.3, 6.8, 5.7]}, "notes_on_the_results": {"doubts": ["Its saddle is very loose, or another motion's.", "The layer is crowded, in that its weakest molecule gains 0.3 eV less than a lone one in r²SCAN+rVV10. Any one molecule's loss can relieve that, so a fast loss may only thin the layer."]}}}}, "precursor_on_a_full_layer": {"W(110)": {"cell": "1.48 nm², with 126 atoms in the slab and its layer, 2×2 k-points and a cutoff of 540 eV", "whole_molecule": {"held_by": "no bond or hydrogen bond, going by distances", "shortest_distances_Å": {"its H to an inhibitor's H": 2.21}, "height_of_its_Hf_above_the_undisturbed_layer's_highest_heavy_atom_Å": 3.8, "bader_charge_of_the_bound_molecule_e": 0.04, "binding_energy_eV": {"r²SCAN+rVV10": -0.91, "rev-vdW-DF2": -0.76, "optB88-vdW": -1.06, "spread": "0.30 eV (33%)"}, "vibrations": "estimated", "desorption": {"log10_prefactor_per_second_at_250_C": 19.1, "log10_rate_constant_per_second": {"r²SCAN+rVV10": [9.6, 11.5, 12.7], "rev-vdW-DF2": [11.4, 12.9, "at once"], "optB88-vdW": [7.8, 9.9, 11.4], "spread": [3.6, 3.0, null]}}}, "fastest_reaction_by_r²SCAN+rVV10_at_250_C": {"equation": "Hf(NMe₂)₄ → C₈H₂₃HfN₄* + H*, by C–H scission", "doubts": ["Some of these results are doubtful; see the notes after them."], "sort": "scission of one of its C–H bonds", "lengths_at_its_top_Å": {"C–H, parting": 1.6}, "reaction_energy_eV": {"r²SCAN+rVV10": -0.95, "rev-vdW-DF2": -0.72, "optB88-vdW": -1.05, "spread": "0.33 eV (35%)"}, "vibrations": "estimated", "log10_prefactor_per_second_at_250_C": 11.1, "notes_on_the_results": {"doubts": ["By r²SCAN+rVV10 at 250 °C its H could return within a second, so its rate holds only if that H is carried off."]}}, "other_reactions": [{"equation": "Hf(NMe₂)₄ → Hf(NMe₂)₃* + NMe₂*", "doubts": ["Some of these results are doubtful; see the notes after them."], "r²SCAN+rVV10": {"reaction_energy_eV": -0.5}, "notes_on_the_results": {"doubts": ["The search moved inhibitors by up to 3.5 Å across the face, and the energies include that. No barrier to those moves was calculated, so the layer may block more than this shows."]}}, {"equation": "[C₇H₅O₂]* + Hf(NMe₂)₄ → NMe₂* + [C₇H₅O₂]Hf(NMe₂)₃*, where the inhibitor's group is in square brackets", "r²SCAN+rVV10": {"reaction_energy_eV": -0.39}}]}, "Si₃N₄": {"cell": "1.16 nm², with 160 atoms in the slab and its layer, 1×1 k-points and a cutoff of 540 eV", "not_searched": ["The clean face's reaction Hf(NMe₂)₄ → HfC₈H₂₄N₄*, with new covalent bonds, with further changes of bonds wasn't searched here."], "whole_molecule": {"held_by": "no bond or hydrogen bond, going by distances", "shortest_distances_Å": {"its Hf to an inhibitor's H": 3.27}, "height_of_its_Hf_above_the_undisturbed_layer's_highest_heavy_atom_Å": 2.8, "bader_charge_of_the_bound_molecule_e": 0.02, "binding_energy_eV": {"r²SCAN+rVV10": -0.76, "rev-vdW-DF2": -0.67, "optB88-vdW": -1.0, "HSE06-D3(BJ)": -0.8, "spread": "0.33 eV (43%)"}, "vibrations": "estimated", "desorption": {"log10_prefactor_per_second_at_250_C": 19.1, "log10_rate_constant_per_second": {"r²SCAN+rVV10": [11.4, 12.9, "at once"], "rev-vdW-DF2": [12.5, "at once", "at once"], "optB88-vdW": [8.5, 10.5, 11.9], "HSE06-D3(BJ)": [10.9, 12.5, "at once"], "spread": [4.0, null, null]}}}}}, "precursor_on_a_layer_with_one_molecule_missing": {"W(110)": {"cell": "1.48 nm², with 112 atoms in the slab and its layer, 2×2 k-points and a cutoff of 540 eV", "not_searched": ["No further reaction was searched, since in the learned potential the precursor reacts freely with the face itself."], "whole_molecule": {"held_by": "bonding of its Hf to the face's W, bonding of its N to the face's W and bonding of its C to the face's W", "shortest_distances_Å": {"its N to the face's W": 2.26, "its Hf to the face's W": 2.89}, "height_of_its_Hf_above_the_undisturbed_layer's_highest_heavy_atom_Å": 0.4, "bader_charge_of_the_bound_molecule_e": -0.2, "binding_energy_eV": {"r²SCAN+rVV10": -2.3, "rev-vdW-DF2": -1.66, "optB88-vdW": -1.68, "spread": "0.64 eV (28%)"}, "vibrations": "estimated", "desorption": {"log10_prefactor_per_second_at_250_C": 25.9, "log10_rate_constant_per_second": {"r²SCAN+rVV10": [-0.7, 4.4, 7.8], "rev-vdW-DF2": [6.9, 10.5, 13.0], "optB88-vdW": [6.6, 10.3, 12.8], "spread": [7.6, 6.1, 5.2]}}}, "fastest_reaction_by_r²SCAN+rVV10_at_250_C": {"equation": "Hf(NMe₂)₄ → C₈H₂₃HfN₄* + H*, by C–H scission", "doubts": ["Some of these results are doubtful; see the notes after them."], "sort": "scission of one of its C–H bonds", "lengths_at_its_top_Å": {"C–H, parting": 1.49}, "reaction_energy_eV": {"r²SCAN+rVV10": -2.46, "rev-vdW-DF2": -1.82, "optB88-vdW": -1.83, "spread": "0.64 eV (26%)"}, "vibrations": "estimated", "log10_prefactor_per_second_at_250_C": 13.2, "notes_on_the_results": {"doubts": ["By r²SCAN+rVV10 at 250 °C its H could return within a second, so its rate holds only if that H is carried off."]}}}, "Si₃N₄": {"cell": "1.16 nm², with 149 atoms in the slab and its layer, 1×1 k-points and a cutoff of 540 eV", "not_searched": ["The clean face's reaction Hf(NMe₂)₄ → HfC₈H₂₄N₄*, with new covalent bonds, with further changes of bonds wasn't searched here."], "whole_molecule": {"held_by": "no bond or hydrogen bond, going by distances", "shortest_distances_Å": {"its H to an inhibitor's H": 2.19}, "height_of_its_Hf_above_the_undisturbed_layer's_highest_heavy_atom_Å": 2.1, "bader_charge_of_the_bound_molecule_e": 0.0, "binding_energy_eV": {"r²SCAN+rVV10": -0.72, "rev-vdW-DF2": -0.66, "optB88-vdW": -1.0, "HSE06-D3(BJ)": -0.83, "ωB97M-V": -0.82, "spread": "0.34 eV (47%)"}, "vibrations": "estimated", "desorption": {"log10_rate_constant_per_second": {"r²SCAN+rVV10": [11.8, "at once", "at once"], "rev-vdW-DF2": [12.6, "at once", "at once"], "optB88-vdW": [8.4, 10.5, 11.9], "HSE06-D3(BJ)": [10.6, 12.2, "at once"], "ωB97M-V": [10.6, 12.3, "at once"], "spread": [4.2, null, null]}}}, "fastest_reaction_by_r²SCAN+rVV10_at_250_C": {"equation": "N–H* + Hf(NMe₂)₄ → N–Hf(NMe₂)₃* + HNMe₂", "doubts": ["Its way in between the inhibitors wasn't followed all the way from the gas, and may have a higher point."], "sort": "exchange of its NMe₂ with the face's N–H", "lengths_at_its_top_Å": {"N–H, parting": 1.28, "H–N, forming": 1.35, "Hf–N, forming": 2.63}, "reaction_energy_with_the_by_product_in_the_gas_eV": {"r²SCAN+rVV10": 0.76, "rev-vdW-DF2": 1.12, "optB88-vdW": 0.72, "HSE06-D3(BJ)": 0.85, "ωB97M-V": 0.43, "spread": "0.69 eV (91%)"}, "desorption_barrier_of_the_by_product_eV": "The products lie under 0.1 eV higher apart than where the path ended, which may be a strained state.", "vibrations": "estimated", "log10_prefactor_per_second_at_250_C": 5.2}}}, "comparison": {"about": "These are calculated steps on ideal slabs, and no forecast of whether or where a film grows, even where the methods agree. A rule that we built on such steps called 22 of 50 published cases of selective deposition rightly (44%), where always saying “no selectivity” gets 25. What follows comes from the same states as the rates above. The precursor's uptake is how often an empty site gains it for at least a second. Where the bound molecule stays that long, every collision is assumed to count, less any that a calculated saddle before that state turns back. Otherwise it's the collisions times the chance of its likeliest reaction that leaves its central atom there. It has a range where a product can fall back or carry that atom off, or where the whole molecule, if it ignored its neighbours, would fill most sites but leaves within a second, as the further step that uses that state up takes a second or no time. Where r²SCAN+rVV10 has a by-product leave within that second, its calculated exit is the further step, and gives no range. By our own criterion the inhibitor stays where a lone molecule takes the layer's form within 100 s at 100 Pa, and then can't return to the gas within a second. A form that loses an H to a metal, or an acidic one to a bare metallic nitride's N or a metal's adsorbed O (whose hop to the metal is assumed), stays instead unless it's over 0.2 eV uphill in free energy, with that H adsorbed or gone as H₂ at 0.1 Pa, and always where we lack the H's energy. The layer is then taken to be complete, unless heat removes one of its molecules, or takes one over the top of a scission on a metal (other than a β hydrogen's), within a second, which may only thin it, and the precursor then has no rate. Nor has it where a form that wouldn't last crosses such a top, or loses one of two fragments other than H, sooner than it returns to the gas. Otherwise, where no form stays the surface is taken to be clean, though a few molecules may still break there, and where only another form does, whose layer wasn't calculated, the precursor has no rate. A layer is full by our own cut-off on what a further molecule gains, and a missing molecule's site is as it was before the inhibitor came. Further bonds, cross-links and reactions of a molecule's leftover ligands are left out, and only a few sorts of loss were searched. A form that has given off a by-product is assumed not to return, though on a hydroxylated oxide it might, by taking a neighbouring OH's proton.", "the_inhibitor's_fate": {"W(110)": {"note": "These leave out its decomposition, which has no calculated rate.", "r²SCAN+rVV10": ["stays unless it decomposes", "stays unless it decomposes", "stays unless it decomposes"], "rev-vdW-DF2": ["stays unless it decomposes", "stays unless it decomposes", "stays unless it decomposes"], "optB88-vdW": ["stays unless it decomposes", "stays unless it decomposes", "stays unless it decomposes"]}, "Si₃N₄": {"r²SCAN+rVV10": ["stays", "stays", "stays"], "rev-vdW-DF2": ["stays", "stays", "stays"], "optB88-vdW": ["stays", "stays", "stays"], "HSE06-D3(BJ)": ["stays", "stays", "stays"], "ωB97M-V": ["stays", "stays", "stays"]}}, "log10_of_the_precursor's_uptake_on_W(110)_over_that_on_Si₃N₄": {"without the inhibitor": {"r²SCAN+rVV10": [0.8, 2.3, 3.5], "rev-vdW-DF2": [3.5, 4.9, 5.8], "optB88-vdW": [0.3, 1.9, 3.3], "spread": [3.2, 3.0, 2.5]}}, "at_250_C": {"the inhibitor": "By r²SCAN+rVV10, on W(110) the inhibitor stays unless it decomposes, and on Si₃N₄ it stays. On W(110) one more molecule would still lower the free energy, by about 0.5 eV, so a real layer may be denser, and may block better. On W(110) no rate is given for the layer's loss by heat or H₂O. On Si₃N₄ no rate is given for the layer's loss by H₂O.", "without the inhibitor": "By r²SCAN+rVV10, on W(110) the precursor binds by 4.0 eV and stays, and is assumed to be taken up at every collision, which is an upper limit, as any barrier on its way in is left out. On Si₃N₄ the precursor is taken up by reacting (N–H* + Hf(NMe₂)₄ → N–Hf(NMe₂)₃* + HNMe₂), at about 10^2 s⁻¹. Its calculated uptake is at least tenfold faster on W(110) by all 3 methods. It's over 1 s⁻¹ on both by r²SCAN+rVV10 and optB88-vdW."}}, "run_times": {"about": "Measured hours of all the calculations that this pair draws on, most of which other records share. A card is a GPU.", "programs": ["dft", "dft", "PET-MAD-S 1.6.0", "simple-dftd3 1.7"], "r²SCAN+rVV10": {"core_hours": 1689.96}, "rev-vdW-DF2": {"core_hours": 168.87}, "optB88-vdW": {"core_hours": 166.59}, "HSE06-D3(BJ)": {"core_hours": 71.98, "card_hours": 0.07}, "ωB97M-V": {"core_hours": 183.02, "card_hours": 0.12}, "searches, and other runs": {"core_hours": 500.43, "card_hours": 0.27}}}